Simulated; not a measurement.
{"formula": "Cs2LiBiF6", "space_group": "Fm-3m", "property": "refractive index and optical absorption", "method": {"name": "r²SCAN with spin–orbit coupling, by independent particles, with the shift that would give HSE06's gap without the coupling, and without excitons, local fields or phonons", "program": "dft", "known_error": "In our tests it missed 15 measured gaps of compounds of Tl, Pb or Bi by 0.4 eV on average, mostly too low, and eight refractive indices were 4% too high."}, "notes": ["Each transition is smeared by 0.1 eV, which limits how well an onset is placed.", "The remaining notes are on the crystal's structure and ground state.", "Without spin–orbit coupling, the gap in r²SCAN of a compound of Pb, Bi or Po can be far wider than the real one, as it is in PbTe and Bi₂Te₃.", "With spin–orbit coupling a gap in r²SCAN is usually too narrow, so it needn't be nearer the real one than the gap without."], "structure": {"cell": {"a": 8.901}, "sites": [["Cs", "8c", 0.25, 0.25, 0.25], ["Li", "4a", 0, 0, 0], ["Bi", "4b", 0.5, 0.5, 0.5], ["F", "24e", 0.244, 0, 0]], "relaxed_in": "r²SCAN", "starting_structure": "a calculated one from the Materials Project"}, "values": {"refractive_index_at_long_wavelengths": 1.65, "electronic_permittivity": 2.73, "refractive_index_at_589_nm": 1.68, "abbe_number": 40, "onset_of_direct_absorption_at_1_per_μm_eV": 5.52, "onset_above_band_gap_eV": 0.55, "onset_of_direct_absorption_at_10_per_μm_eV": 5.52, "direct_absorption_at_589_nm_per_μm": 0, "efficiency_of_an_ideal_solar_cell_0.5_μm_thick_by_direct_absorption_percent": 0.0}, "ground_state": {"method": "r²SCAN", "program": "dft", "energy_above_hull_meV_per_atom": 32, "magnetic_order": "none"}, "notes_on_the_results": {"notes": ["Every transition is moved up by 0.89 eV, which without the coupling would make the least direct gap 6.84 eV, as in HSE06. The coupling narrows r²SCAN's least direct gap by 1.32 eV, to 4.64 eV, which the shift makes 5.52 eV. It narrows r²SCAN's band gap by 1.29 eV, and the same change turns the 6.27 eV in HSE06 into 4.97 eV.", "Up to 13 eV, the mean ε₂, smoothed by 0.1 eV, has peaks of 4.0 at 5.6 eV, 5.2 at 7.5 eV and 1.9 at 9.4 eV.", "Without the coupling, by the same functional and shift, absorption would reach 1 per μm at 6.84 eV, which is 0.57 eV above its band gap of 6.27 eV; the index at 589 nm would be 1.66; the Abbe number would be 48.8; a film's efficiency would be 0.0%."]}, "run_times": {"this_property": ["HSE06 single point with band energies, 2 runs (10 atoms, 3×3×3 k-mesh): 11 s (bands at 4 k-points) and 13 s (bands at 1 k-point) on 16 vCPUs (AMD EPYC).", "r²SCAN+SOC single point with band energies (10 atoms, 4×4×4 k-mesh, with a search for the band edges over many further k-points): 6 s on 16 vCPUs (Intel Xeon).", "r²SCAN+SOC single point with independent-particle optics (10 atoms, 5×5×5 k-mesh, 30×30×30 k-mesh for the optics, 156 bands): 4.9 min on 16 vCPUs (AMD EPYC).", "r²SCAN single point with independent-particle optics (10 atoms, 5×5×5 k-mesh, 30×30×30 k-mesh for the optics, 78 bands): 43 s on 16 vCPUs (AMD EPYC).", "r²SCAN single point with independent-particle optics (10 atoms, 5×5×5 k-mesh, 78 bands, k·p interpolation between the k-points): 17 s on 4 vCPUs (Intel Xeon).", "Together these used 99 vCPU-minutes."]}}